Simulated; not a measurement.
{"formula": "Ca3Ga4Ge2", "space_group": "C2/m", "property": "surface energy and work function", "of": {"face": "(0 0 1)", "termination": "Ga, with Ca at 0.27 Å beneath it as cut"}, "method": {"name": "r²SCAN on a slab", "program": "dft", "known_error": "In our r²SCAN tests, work functions were 0.2 eV too low on average and up to 0.7 (37 faces of 16 crystals), and five elements' mean surface energies within 21% of measurement; compounds' are untested."}, "notes": ["The surface stress is rough: in our test on one face of a metal, it went from 0.8 to 1.9 N/m with the mesh and the thickness.", "The cut breaks 16.6 Ca–Ga (3.47 Å), 8.3 Ca–Ge (3.17 Å) and 4.2 Ga–Ga (2.44 Å) bonds per nm², for the two new faces together.", "The slab is bare and stoichiometric. A learned potential (PET-OMat) chose its cut and starting positions, from which r²SCAN relaxed it. A reconstruction may have been missed, and no other thickness was tried."], "values": {"surface_energy_J_per_m2": 0.74, "work_function_eV": 3.77, "tensile_surface_stress_averaged_over_directions_N_per_m": 1.0, "outer_atoms_move_out_from_slab_middle_A": {"Ga": 0.1}}, "structure": {"cell": {"a": 11.487, "b": 4.191, "c": 8.483, "beta": 98.31}, "sites": [["Ca", "2a", 0, 0, 0], ["Ca", "4i", 0.3284, 0, 0.3366], ["Ga", "4i", 0.0316, 0, 0.3687], ["Ga", "4i", 0.2634, 0, 0.9354], ["Ge", "4i", 0.3802, 0, 0.7142]], "relaxed_in": "r²SCAN", "starting_structure": "a calculated one from the Alexandria database", "slab": {"atoms": 18, "thickness_A": 16.8, "surface_cell": {"a": 4.19, "b": 6.11, "gamma": 110.0}}}, "ground_state": {"method": "r²SCAN", "program": "dft", "energy_above_hull_meV_per_atom": 4, "magnetic_order": "none"}, "run_times": {"this_property": ["The learned potential PET-OMat, first guess at the structure, which DFT may not use (9 atoms): 12 s on 4 vCPUs (AMD EPYC).", "The learned potential PET-OMat, screening and relaxations of candidate slabs, 3 runs (at most 112 atoms): from 58 s (1 face) to 5.0 min (15 faces) on 16 vCPUs (AMD EPYC), summing to 7.3 min.", "r²SCAN relaxation in a fixed cell, 7 runs (cell with vacuum): from 53 s (18 atoms, 81 k-points, 6 steps) to 5.7 min (54 atoms, 18 k-points, 6 steps) on 16 vCPUs, summing to 18 min.", "r²SCAN single point, 12 runs: from 16 s (18 atoms, 169 k-points, cell with vacuum) to 5.6 min (54 atoms, 39 k-points, cell with vacuum) on 16 vCPUs, summing to 20 min.", "Together these used 12 vCPU-hours.", "These runs were for 7 cuts of its faces together."]}}